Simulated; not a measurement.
{"formula": "LuSi", "space_group": "Cmcm", "property": "relaxed structure and ground state", "method": {"name": "r²SCAN0", "program": "dft", "in_general": "The crystal is relaxed with density functional theory in a plane-wave PAW code, using r²SCAN0, a hybrid of r²SCAN with a quarter of exact exchange, with spin. DFT starts from a learned potential's guess (PET-MAD or PET-OMat) where that lies near the starting structure, and from the starting structure too where the guess goes far. A few collinear magnetic orders are tried wherever a moment survives, and the relaxation keeps the starting symmetry unless such an order lowers it. All this is at 0 K, for perfectly ordered crystals, without zero-point energy, spin–orbit coupling, a Hubbard U or long-range dispersion forces. Here r²SCAN relaxes each crystal first and searches its magnetic orders. r²SCAN0 then relaxes it again on a coarser k-mesh, and its energy is corrected to the usual mesh by the change that r²SCAN shows between the two. In HSE06, where we tested it, that leaves an error of about 2 meV per atom in an insulator, and up to 20 in a metal. Where both functionals give a crystal no moments and a gap of over 0.15 eV, and r²SCAN shows that the coarser mesh displaces its structure, that is corrected in the same way."}, "notes": ["r²SCAN0 began from r²SCAN's result, and ran on a coarser k-mesh. Its energy is corrected to the usual mesh by the change that r²SCAN shows between the two, which in a metal leaves it uncertain by 5 to 20 meV per atom."], "structure": {"cell": {"a": 4.145, "b": 10.264, "c": 3.754}, "sites": [["Lu", "4c", 0, 0.1408, 0.25], ["Si", "4c", 0, 0.4216, 0.25]], "relaxed_in": "r²SCAN0", "starting_structure": "a calculated one from the Materials Project", "before_relaxation": {"space_group": "Cmcm", "cell": {"a": 4.155, "b": 10.261, "c": 3.744}, "sites": [["Lu", "4c", 0, 0.1407, 0.25], ["Si", "4c", 0, 0.4216, 0.25]]}}, "values": {"volume_Å3_per_atom": 19.96, "density_g_per_cm3": 8.44, "formation_energy_eV_per_atom": -0.85, "band_gap_eV": 0.0, "magnetic_order": "none"}, "notes_on_the_results": {"notes": ["Relaxed LuSi: space group Cmcm, 4 atoms in the primitive cell, 19.96 Å³ per atom, 8.44 g/cm³", "Neighbours: Lu has 7 Si (4 at 2.87, 1 at 2.88 and 2 at 3.06 Å) and 6 Lu (2 at 3.45 and 4 at 3.58 Å). Si has 2 Si at 2.47 Å (99° apart) and 7 Lu (4 at 2.87, 1 at 2.88 and 2 at 3.06 Å).", "Formation energy: −0.850 eV per atom, from hcp Lu (space group P6_3/mmc, ferromagnetic in the lowest state that our search found in r²SCAN0, unlike the real metal) and Si (space group Fd-3m).", "Magnetism: no moments. No lower state with moments came from a search in r²SCAN.", "r²SCAN had relaxed the crystal to 19.83 Å³ per atom.", "Band gap (r²SCAN0): none, so it is a metal."]}, "run_times": {"this_calculation": ["r²SCAN single point, 6 runs (4 atoms): from 5 s (288 k-points) to 16 s (2,646 k-points) on 4 vCPUs (AMD EPYC), summing to 52 s.", "r²SCAN relaxation (4 atoms, 480 k-points, 6 steps): 12 s on 4 vCPUs (AMD EPYC).", "r²SCAN relaxation (4 atoms, 2,646 k-points, 5 steps): 16 s on 16 vCPUs (AMD EPYC).", "r²SCAN0 relaxation (4 atoms, 288 k-points, 4 steps): 2.8 min on 16 vCPUs (AMD EPYC).", "Together these used 53 vCPU-minutes."]}}